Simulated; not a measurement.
{"formula": "C7H11NO8Sr", "space_group": "P-1", "property": "refractive index and optical absorption", "method": {"name": "r²SCAN+rVV10 by independent particles, moved to HSE06's gap, without excitons, local fields, phonons or spin–orbit coupling", "program": "dft", "known_error": "In our tests on 54 crystals with direct gaps over 1.2 eV, it missed the refractive index measured below the gap by 3% on average, while Abbe numbers were about a quarter too high, and absorption near the edge was often only half the measured."}, "notes": ["Local fields would lower the index and the absorption most for light polarised perpendicular to its chains.", "Coordinates of k are in the reciprocal axes of the conventional cell.", "The remaining notes are on the crystal's structure and ground state.", "The gap in r²SCAN+rVV10 is typically 20 to 30% too narrow, by our tests."], "structure": {"cell": {"a": 6.901, "b": 8.373, "c": 10.628, "alpha": 62.53, "beta": 73.43, "gamma": 71.05}, "sites": [["Sr", "2i", 0.2191, 0.4172, 0.0994], ["C", "2i", 0.2285, 0.088, 0.6883], ["C", "2i", 0.272, 0.6462, 0.5312], ["C", "2i", 0.3229, 0.5982, 0.7718], ["C", "2i", 0.376, 0.6735, 0.6117], ["C", "2i", 0.406, 0.1803, 0.6077], ["C", "2i", 0.4822, 0.7842, 0.3215], ["C", "2i", 0.4624, 0.2368, 0.4599], ["O", "2i", 0.0343, 0.2227, 0.042], ["O", "2i", 0.1344, 0.0562, 0.6207], ["O", "2i", 0.1504, 0.1391, 0.3336], ["O", "2i", 0.1724, 0.646, 0.2121], ["O", "2i", 0.1763, 0.5155, 0.8311], ["O", "2i", 0.1806, 0.0497, 0.8227], ["O", "2i", 0.43, 0.6154, 0.8414], ["O", "2i", 0.4855, 0.8084, 0.9957], ["N", "2i", 0.3249, 0.6996, 0.3893], ["H", "2i", 0.0381, 0.8796, 0.9023], ["H", "2i", 0.059, 0.0714, 0.3328], ["H", "2i", 0.0523, 0.7488, 0.1877], ["H", "2i", 0.1409, 0.1836, 0.9734], ["H", "2i", 0.1467, 0.1069, 0.4351], ["H", "2i", 0.1446, 0.5767, 0.5835], ["H", "2i", 0.2217, 0.6582, 0.2876], ["H", "2i", 0.3845, 0.7433, 0.072], ["H", "2i", 0.3979, 0.9042, 0.9256], ["H", "2i", 0.3817, 0.2122, 0.3994], ["H", "2i", 0.5205, 0.8237, 0.2062]], "relaxed_in": "r²SCAN+rVV10", "starting_structure": "a measured one from the Crystallography Open Database"}, "values": {"refractive_index_at_long_wavelengths": 1.69, "electronic_permittivity": 2.85, "refractive_index_at_589_nm": 1.72, "refractive_index_at_589_nm_by_polarisation": {"at 44° from b": 1.5, "at 16° from c": 1.82, "at 25° from a": 1.83}, "birefringence_at_long_wavelengths": 0.295, "birefringence_at_589_nm": 0.325, "abbe_number": 30, "onset_of_direct_absorption_at_1_per_μm_eV": 4.9, "onset_above_band_gap_eV": 0.05, "onset_of_direct_absorption_at_10_per_μm_eV": 4.99, "direct_absorption_at_589_nm_per_μm": 0, "efficiency_of_an_ideal_solar_cell_0.5_μm_thick_by_direct_absorption_percent": 0.0}, "ground_state": {"method": "r²SCAN+rVV10", "program": "dft", "energy_above_hull_meV_per_atom": 113, "magnetic_order": "none"}, "notes_on_the_results": {"notes": ["Every transition is moved up by 0.98 eV, which makes the least direct gap 4.90 eV, as in HSE06. The band gap in HSE06 is 4.85 eV, and without phonons nothing is absorbed between the two.", "The transition across r²SCAN+rVV10's least direct gap, at a point near k = (−0.09, 0.27, 0.57), is weak: its Kane energy 2|p|²/m is 0.03 eV, as a mean over polarisations. The first transition at that point whose mean Kane energy is 1 eV or more lies 0.58 eV higher. But absorption is strong just above that gap, so the transition across the least direct gap doesn't describe the edge.", "The polarisations' onsets lie close together: their spread, from where one reaches 1 per μm to where all do, is 0.07 eV.", "Up to 12 eV, the mean ε₂, smoothed, has peaks of 3.3 at 5.5 eV, 1.2 at 7.7 eV and 1.4 at 9.5 eV.", "The onsets share the error of HSE06's gap. In our tests on crystals other than halides to which it gave 4 to 6 eV, HSE06 missed 14 measured band gaps by 0.4 eV on average, nearly always too narrow, and 28 edges of absorption by as much, either way.", "The remaining notes are on the crystal's structure and ground state.", "Its volume ends 5% smaller than in the measured structure from which it began. The calculation leaves out thermal and zero-point expansion."]}, "run_times": {"this_property": ["HSE06 single point with band energies (56 atoms, 18 k-points, bands at 8 k-points): 44 s on 32 vCPUs (AMD EPYC).", "r²SCAN+rVV10 single point with independent-particle optics, 2 runs (56 atoms, 48 k-points): 55 s (1 k-point for the optics, 92 empty bands) and 11 min (139 empty bands) on 16 vCPUs (AMD EPYC).", "Together these used 3.5 vCPU-hours."]}}